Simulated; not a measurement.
{"formula": "Li2SrPaBr8", "space_group": "P-1", "property": "band gap", "method": {"name": "HSE06, without phonons or spin–orbit coupling", "program": "dft", "known_error": "We have no test on such magnets, and in our tests on four magnetic dioxides of actinides HSE06 missed the measured gap by 0.3 eV on average."}, "notes": ["Spin–orbit coupling, which is left out, splits a partly filled f shell, and may change this gap markedly.", "Coordinates of k are in the reciprocal axes of the conventional cell.", "The remaining notes are on the crystal's structure and ground state.", "Few compounds of Pa have been made, so a missing competing phase is likelier than usual.", "A partly filled 5f shell has several states in r²SCAN, and a calculation can end in one that is up to 0.1 eV per atom above the lowest, with another gap and another ranking of the magnetic orders.", "r²SCAN puts the filled 5f levels of protactinium too high and the empty ones too low, so the real gap may be much wider than r²SCAN's, as it was by 1.5 to 2 eV in our tests of three dioxides.", "r²SCAN+rVV10 can choose the wrong magnetic order, or give one to a crystal that really has none."], "caution": "The crystal's structure or ground state is in some doubt; see the notes after the results.", "structure": {"cell": {"a": 6.769, "b": 6.954, "c": 8.868, "alpha": 71.54, "beta": 89.98, "gamma": 78.97}, "sites": [["Li", "2i", 0.4634, 0.3533, 0.1747], ["Sr", "1a", 0, 0, 0], ["Pa", "1b", 0, 0, 0.5], ["Br", "2i", 0.1237, 0.236, 0.6714], ["Br", "2i", 0.0997, 0.267, 0.2026], ["Br", "2i", 0.3812, 0.7511, 0.5446], ["Br", "2i", 0.4142, 0.737, 0.0637]], "relaxed_in": "r²SCAN+rVV10", "starting_structure": "a calculated one from the Alexandria database"}, "values": {"band_gap_eV": 3.26, "gap_type": "direct", "valence_top_at": "zone-boundary point k = (0.5, 0.5, 0.5)", "conduction_bottom_at": "zone-boundary point k = (0.5, 0.5, 0.5)", "least_direct_gap_eV": 3.26, "band_gap_with_spin_orbit_eV": null}, "ground_state": {"method": "r²SCAN+rVV10", "program": "dft", "energy_above_hull_meV_per_atom": 52, "band_gap_eV": 1.16, "band_gap_with_spin_orbit_eV": 0.99, "magnetic_order": "ferromagnetic", "kind_of_order_is_decided_in_this_method": false}, "notes_on_the_results": {"notes": ["Both edges belong to the majority spin.", "The valence bands are as high at the zone-boundary point k = (0, 0, 0.5), to within 0.01 eV.", "HSE06 with spin–orbit coupling isn't set up here for magnets. The change that the coupling makes in r²SCAN+rVV10 would leave a gap of 3.10 eV, but what it does to this partly filled shell there needn't hold in HSE06.", "The remaining notes are on the crystal's structure and ground state.", "The ground state's moments on protactinium are the spins alone, without the orbital moments that spin–orbit coupling brings. The real moments on protactinium, and their order, may be quite different, or they may vanish.", "The magnetic order is undecided, since the lowest states are too close to rank with confidence."]}, "run_times": {"this_property": ["HSE06 single point with band energies, 2 runs (12 atoms, 18 k-points, bands at 6 k-points, spin-polarised): 4.8 to 6.3 min each on 16 vCPUs (Intel Xeon).", "PBEsol+U single point, 2 runs (12 atoms, 12 k-points, spin-polarised): 9 to 15 s each on 4 vCPUs (AMD EPYC).", "PBEsol+U search for the lowest filling of the orbitals (12 atoms, 12 k-points, spin-polarised, light settings): 27 s on 4 vCPUs (AMD EPYC).", "Together these used 3.0 vCPU-hours."]}}